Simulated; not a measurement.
{"formula": "Ba2CoCuN", "space_group": "P4/mmm", "property": "electric field gradients and quadrupole couplings", "method": {"name": "r²SCAN", "program": "dft", "known_error": "In our tests on 74 crystals, none a known magnet or with a U, 83 quadrupole couplings lay typically 10% from the measured ones, but small ones can be far off, and in four salts with nearly degenerate d orbitals Fe's Mössbauer splittings were mostly 1.6 to 3 times too large."}, "notes": ["The gradients are for atoms at rest. Vzz is the tensor's principal value of largest size. A coupling is the size of eQVzz/h, for the isotope's tabulated quadrupole moment Q (Stone, IAEA, INDC(NDS)-0833, 2021).", "The gradients are those of the magnetic state, whose order, uneven filling of the orbitals or slight distortion can give a site a gradient or an asymmetry that the structure's symmetry forbids. Where it makes a site's atoms differ, the largest is given. An NQR line leaves out the hyperfine field of that order, which would split it.", "The remaining notes are on the crystal's structure and ground state.", "r²SCAN can give a metal moments that are too large, or that the real one lacks, and can choose the wrong order.", "r²SCAN puts the magnetic metals Cr, Fe and Co too low in energy beside many of their compounds, so this crystal's energy above the hull may be too high."], "caution": "Some of these results are doubtful; see the notes after them.", "structure": {"cell": {"a": 5.723, "c": 3.559}, "sites": [["Ba", "2e", 0, 0.5, 0.5], ["Co", "1a", 0, 0, 0], ["Cu", "1c", 0.5, 0.5, 0], ["N", "1b", 0, 0, 0.5]], "relaxed_in": "r²SCAN", "starting_structure": "a calculated one from the Alexandria database"}, "values": {"sites": {"Ba": {"Vzz_1e21_V_per_m2": -25.3, "asymmetry": 0.58, "isotope": "137Ba", "quadrupole_coupling_size_MHz": 145, "highest_NQR_line_MHz": 76.2}, "Co": {"Vzz_1e21_V_per_m2": -1.05, "asymmetry": 0.0, "isotope": "59Co", "quadrupole_coupling_size_MHz": 10.6, "highest_NQR_line_MHz": 2.28}, "Cu": {"Vzz_1e21_V_per_m2": -1.49, "asymmetry": 0.0, "Vzz_axis": "along c (towards a neighbouring Cu)", "isotope": "63Cu", "quadrupole_coupling_size_MHz": 7.92, "highest_NQR_line_MHz": 3.96}, "N": {"Vzz_1e21_V_per_m2": -2.55, "asymmetry": 0.0, "isotope": "14N", "quadrupole_coupling_size_MHz": 1.26, "highest_NQR_line_MHz": 0.946}}}, "ground_state": {"method": "r²SCAN", "program": "dft", "energy_above_hull_meV_per_atom": 83, "magnetic_order": "antiferromagnetic"}, "notes_on_the_results": {"notes": ["At Cu, a coarser mesh of k-points changes the gradient by 10%.", "By Löwdin's projections, Cu's d orbitals hold 9.81 electrons, and dxy + dx²−y² − (dxz + dyz)/2 − dz² is 0.00, with z along the axis of Vzz. These counts move charge from anions to cations, so they compare only between sites with like neighbours, and to about 0.03 electron. A positive imbalance makes Vzz more positive, but uneven p orbitals, which aren't counted, often outweigh it.", "At Ba, Co and N, a coarser mesh of k-points may change the gradient by up to a quarter, or by 0.04 × 10²¹ V/m² where it is small."]}, "run_times": {"this_property": ["r²SCAN single point with electric field gradients, 2 runs (10 atoms, spin-polarised): 30 s (768 k-points) and 44 s (1,568 k-points) on 16 vCPUs (AMD EPYC).", "r²SCAN single point (10 atoms, 360 k-points, spin-polarised): 56 s on 4 vCPUs (AMD EPYC).", "Together these used 23 vCPU-minutes."]}}